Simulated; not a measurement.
{"formula": "Ca2RhZn3", "space_group": "R-3m", "property": "surface energy and work function", "of": {"face": "(0 1 -1 2)", "termination": "half a plane of Zn, with Ca at 0.93 Å beneath it as cut"}, "method": {"name": "r²SCAN on a slab", "program": "dft", "known_error": "In our r²SCAN tests, work functions were 0.2 eV too low on average and up to 0.7 (37 faces of 16 crystals), and five elements' mean surface energies within 21% of measurement; compounds' are untested."}, "notes": ["The surface stress is rough: in our test on one face of a metal, it went from 0.8 to 1.9 N/m with the mesh and the thickness.", "The cut leaves half of one plane on each side, and a face that ends in a whole plane can have very different values.", "The slab is bare and stoichiometric. A learned potential (PET-OMat) chose its cut and starting positions, from which r²SCAN relaxed it. A reconstruction may have been missed, and no other thickness was tried."], "caution": "The crystal's structure or ground state is in some doubt; see the notes after the results.", "values": {"surface_energy_J_per_m2": 0.91, "work_function_eV": 2.97, "tensile_surface_stress_averaged_over_directions_N_per_m": 1.3, "outer_atoms_move_out_from_slab_middle_A": {"Zn": -0.31}}, "structure": {"cell": {"a": 5.382, "c": 13.322}, "sites": [["Ca", "6c", 0, 0, 0.3722], ["Rh", "3a", 0, 0, 0], ["Zn", "9d", 0.5, 0, 0.5]], "relaxed_in": "r²SCAN", "starting_structure": "a calculated one from the Alexandria database", "slab": {"atoms": 48, "thickness_A": 15.3, "surface_cell": {"a": 5.38, "b": 10.84, "gamma": 90.0}}}, "ground_state": {"method": "r²SCAN", "program": "dft", "energy_above_hull_meV_per_atom": 25, "magnetic_order": "none"}, "notes_on_the_results": {"notes": ["The cut breaks 27.4 Ca–Zn (3.15 to 3.18 Å), 6.9 Ca–Ca (3.28 Å), 6.9 Ca–Rh (3.15 Å), 6.9 Rh–Zn (2.71 Å) and 6.9 Zn–Zn (2.69 Å) bonds per nm², for the two new faces together.", "Another cut of this face gives 0.97 J/m², as the mean of its two sides.", "The remaining notes are on the crystal's structure and ground state.", "The crystal lies 25 meV per atom above another structure of this formula, one built by analogy with a form of Ca₂RhAl₃, in space group P6_3/mmc."]}, "run_times": {"this_property": ["The learned potential PET-OMat, first guess at the structure, which DFT may not use (6 atoms): 8 s on 4 vCPUs (AMD EPYC).", "The learned potential PET-OMat, screening and relaxations of candidate slabs, 3 runs (at most 112 atoms): from 44 s (1 face) to 5.2 min (12 faces) on 16 vCPUs (AMD EPYC), summing to 6.8 min.", "r²SCAN relaxation in a fixed cell (24 atoms, 49 k-points, cell with vacuum, 4 steps): 1.7 min on 4 vCPUs (AMD EPYC 9R45).", "r²SCAN relaxation in a fixed cell (48 atoms, 28 k-points, cell with vacuum, 4 steps): 62 s on 16 vCPUs (AMD EPYC).", "r²SCAN relaxation in a fixed cell (48 atoms, 28 k-points, cell with vacuum, 5 steps): 5 s on one H100 GPU.", "r²SCAN single point, 3 runs (cell with vacuum): from 47 s (48 atoms, 55 k-points) to 67 s (48 atoms, 60 k-points) on 16 vCPUs (AMD EPYC), summing to 2.8 min.", "r²SCAN single point, 3 runs: from 35 s (6 atoms, 1,815 k-points) to 90 s (12 atoms, 900 k-points) on 4 vCPUs (AMD EPYC 9R45), summing to 3.2 min.", "r²SCAN relaxation in a fixed cell, 3 runs (cell with vacuum): from 29 s (24 atoms, 49 k-points, 4 steps) to 2.6 min (48 atoms, 28 k-points, 5 steps) on 16 vCPUs, summing to 3.8 min.", "r²SCAN single point, 4 runs: from 17 s (24 atoms, 121 k-points, cell with vacuum) to 2.2 min (48 atoms, 66 k-points, cell with vacuum) on 16 vCPUs, summing to 4.2 min.", "r²SCAN single point, 2 runs (6 atoms): 51 s (1,815 k-points) and 83 s (1,870 k-points) on 4 vCPUs (Intel Xeon).", "Together these used 5.5 vCPU-hours and 5 s of an H100.", "These runs were for 6 cuts of its faces together."]}}